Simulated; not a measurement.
{"formula": "Y4C3", "space_group": "I-43d", "property": "Pockels effect", "method": {"name": "r²SCAN perturbation theory for χ⁽²⁾, the Raman tensors, the Born charges and the vibrations at Γ, in a clamped cell at 0 K and at low optical frequency", "program": "The DFT code, with our own scripts for combining those by Veithen, Gonze and Ghosez's formula", "known_error": "In our tests on three crystals whose gaps in r²SCAN are under 1.5 eV, CdSe's r was 0.9 times the measured one, GaAs's 1.4 times, and CuCl's had the wrong sign."}, "notes": ["r is in Voigt's notation, with x, y and z along a, b and c. Symmetry gives the entries that aren't listed, and all change sign in the inverted crystal.", "Each largest value is over all polarisations of the light and directions of the field. The field's sense, which isn't given, is the one that makes r positive, and its parts' signs follow that.", "A field E changes the refractive index n by −n³rE/2.", "A direction in square brackets is a lattice vector's.", "The remaining notes are on the crystal's structure and ground state.", "In an intermetallic compound, boride, carbide or silicide of a transition metal, the gap in r²SCAN can be too wide as well as too narrow."], "structure": {"cell": {"a": 7.879}, "sites": [["Y", "16c", 0.0447, 0.0447, 0.0447], ["C", "12a", 0.375, 0, 0.25]], "relaxed_in": "r²SCAN", "starting_structure": "a calculated one from the Alexandria database"}, "values": {"largest_r_pm_per_V": 8.39, "largest_n3r_pm_per_V": 427, "largest_n3r_over_the_permittivity_along_the_field_pm_per_V": 5.23, "of_the_largest_r": {"light_polarised": "along [111]", "field": "along [111]", "electrons_part_pm_per_V": 2.38, "ions_part_pm_per_V": 6.01, "clamped_permittivity_along_the_field": 81.6, "vibrations_that_give_most": [{"frequency_cm-1": 73, "part_pm_per_V": 4.68, "kinetic_energy": "70% on Y and 30% on C"}, {"frequency_cm-1": 250, "part_pm_per_V": 1.24, "kinetic_energy": "64% on C and 36% on Y"}]}, "r_pm_per_V": {"r41": -7.27}, "electrons_parts_pm_per_V": {"r41": -2.06}, "ions_parts_pm_per_V": {"r41": -5.21}, "refractive_index": 3.706}, "ground_state": {"method": "r²SCAN", "program": "dft", "energy_above_hull_meV_per_atom": 52, "magnetic_order": "none"}, "notes_on_the_results": {"notes": ["The electrons' response keeps r²SCAN's own gap, which is about 0.8 eV on its k-mesh, though a mesh can miss the band edges. The cell is clamped, as above its acoustic resonances, so the part that a piezoelectric strain adds is left out.", "The product n³r is largest for about the same light and field as r.", "The ratio of n³r to the clamped permittivity along the field is largest for about the same light and field as r."]}, "run_times": {"this_property": ["r²SCAN DFPT Raman tensors and χ⁽²⁾ with their ground state (14 atoms, 4×4×4 k-mesh, 10×10×10 k-mesh for the density and further k-points of its own for the field's response): 7.3 min on 16 vCPUs (AMD EPYC).", "r²SCAN DFPT Γ-point phonons, permittivity and Born charges with their ground state (14 atoms, 6×6×6 k-mesh, further k-points of its own for the field's response): 86 s on 16 vCPUs (AMD EPYC).", "r²SCAN DFPT Γ-point phonons with their ground state (14 atoms, 9×9×9 k-mesh): 2.0 min on 16 vCPUs (AMD EPYC).", "Together these used 2.9 vCPU-hours."]}}